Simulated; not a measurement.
{"title": "First ligand exchange, on hydroxylated monoclinic ZrO₂(-111), with 2.3 terminal OH, 2.3 bridging OH and 2.3 H₂O per nm²: Ti(NMe₂)₄ binds at O–H and loses NMe₂ as HNMe₂", "sort": "first ligand exchange", "process": "Steps of this sort occur in a precursor's half-cycle of atomic layer deposition. These molecules and this surface are one of many combinations that were calculated for comparison, and need not be a working process.", "equation": "O–H* + Ti(NMe₂)₄ → O–Ti(NMe₂)₃* + HNMe₂", "notation": "A star marks what is bound to the surface. NMe₂ is dimethylamido.", "surface": "hydroxylated monoclinic ZrO₂(-111), with 2.3 terminal OH, 2.3 bridging OH and 2.3 H₂O per nm²", "molecules": ["Ti(NMe₂)₄, tetrakis(dimethylamido)titanium (TDMAT)", "HNMe₂, dimethylamine"], "series": [{"series": "on several surfaces: Ti(NMe₂)₄ binds at X–H and loses NMe₂ as HNMe₂", "what_changes": "the surface", "here": "hydroxylated monoclinic ZrO₂(-111), with 2.3 terminal OH, 2.3 bridging OH and 2.3 H₂O per nm²"}, {"series": "on hydroxylated monoclinic ZrO₂(-111), with 2.3 terminal OH, 2.3 bridging OH and 2.3 H₂O per nm²: M(NMe₂)₄ binds at O–H and loses NMe₂ as HNMe₂", "what_changes": "the central atom M", "here": "Ti"}, {"series": "on hydroxylated monoclinic ZrO₂(-111), with 2.3 terminal OH, 2.3 bridging OH and 2.3 H₂O per nm²: TiL₄ binds at O–H and loses L as HL", "what_changes": "the ligand L", "here": "NMe₂"}], "method": {"slab": "The slab was cut from the bulk crystal, with 3 trilayers, of which the lowest is held. Water was partly split on it, at places that were sought with the learned potential PET-MAD and ranked in r²SCAN+rVV10. Its back has the same ending, which is held too. The cell has r²SCAN+rVV10's own lattice constants. For this record DFT relaxed all but the 54 held atoms of the slab's 144 (Zr₃₆H₂₄O₈₄), in a periodic cell of 11.97 by 12.18 Å at 114° (1.33 nm²) that is 30 Å high.", "dft": "Plane-wave PAW DFT in our DFT code, with a cutoff of 540 eV (around which the plane waves fade out), the Γ point alone, Gaussian smearing of 0.01 eV and a dipole correction. Each gas is one molecule in a box, at the same cutoff. Structures were converged on r²SCAN+rVV10's own forces, to 0.03 eV/Å unless a doubt says otherwise, by our optimiser, in which a learned potential only chooses the next point. Each energy is then a single point with a search for lower electronic states, magnetic ones included. The values in HSE06-D3(BJ), rev-vdW-DF2, RPBE and ωB97M-V are such single points on r²SCAN+rVV10's structures, and not those methods' own minima or saddles. RPBE has no dispersion term, so can put a state that dispersion binds, as it does a large adsorbed molecule, far too high.", "search": "Paths were searched with the potential PET-MAD (PET-MAD-S 1.6, learned from r²SCAN without spin), with D3(BJ) added. From 30 choices of reacting atoms it relaxed 201 poses with the bonds half made, tried to climb from 32 of them to saddles, and drove the bonds from 20 other starts, and found 38 paths, repeats included. The choices were of these sorts: at an OH₂ bonded to one Zr, with that group's own hydrogen; at an OH bonded to one Zr, with that group's own hydrogen; at an OH bonded to two Zr, with that group's own hydrogen; at an OH₂ bonded to one Zr, with the proton of a neighbour, an OH bonded to one Zr; at an OH bonded to two Zr, with the proton of a neighbour, an OH bonded to one Zr; at an OH bonded to one Zr, with the proton of a neighbour, an OH₂ bonded to one Zr; at an OH bonded to one Zr, with the proton of a neighbour, an OH bonded to two Zr; at an OH bonded to one Zr, with that group's own hydrogen, from a start that also touches an OH₂ bonded to one Zr; and 4 more. A second learned potential made 184 further searches for saddles and relaxed 200 poses of the adsorbed gas. The path that is given began as the second potential's proposal. 8 of the lowest paths were then tried in DFT. The record gives one that runs downhill from the gas if there is one, and otherwise the lowest, preferring those without side reactions. Each saddle has a negative curvature in DFT, and was followed down on both sides. A lower path, or another reaction altogether, may exist. Any barrier between the gas and the path's start wasn't searched for in DFT.", "zero_point_terms": "They are harmonic, from the vibrations of 20 atoms at and around the reacting bonds, with all the others held. Each is for r²SCAN+rVV10's own states, and needn't suit a method whose value is between others. None is given for a value whose free molecule isn't wholly among those atoms.", "warnings": "The optimiser's points go through the program's interface for dynamics, which can warn of a trajectory's energy whenever the search jumps to an unrelated structure. A real change of electronic state at a given structure shows against its single point, and is then listed as a doubt."}, "known_errors": ["This sort of step missed our check against measurements. Against 4 measured apparent activation energies, of silanes with silica's OH and of water with Al–CH₃, with zero-point terms added, r²SCAN+rVV10 was off by 0.27 eV on average (31% of their mean size), and too low in 2. On the same structures the error was 0.26 eV (30%) in HSE06-D3(BJ), 0.28 eV (33%) in rev-vdW-DF2, 0.48 eV (56%) in RPBE. Of 5 differences over 0.3 eV between those cases, r²SCAN+rVV10 had the right sign in 3, and was off by 0.45 eV (55%) on average. One reference was measured in supercritical CO₂, and one is our slope through two measured rates. No barrier of a metal precursor, or on a nitride, was checked. As a rough test of energies, one molecule's ligand exchanges in r²SCAN+rVV10 released this share of a whole cycle's measured heat, which includes the film's condensation: 72% for Al₂O₃.", "In 97 random steps of this kind, searched with one potential, a second search with twice the tries found a path more than 0.1 eV lower, or one with no barrier, in 16, where barriers averaged 0.9 eV. Three slower ones hadn't ended, and neither search can find a mechanism that wasn't among its routes.", "On our structures, mostly of non-metals, VASP's single points repeated 133 of r²SCAN+rVV10's barriers to 0.008 eV on average (1% of their mean size), and 159 reaction energies to 0.012 eV (1%). A finer k-mesh moved such values by under 0.01 eV on average (under 1%), and by 0.17 eV at most.", "Energies are electronic ones, extrapolated to no smearing, with no zero-point, thermal or entropy terms and no spin–orbit coupling. They hold for this slab and coverage, and the slab's size wasn't varied for this case."], "doubts": ["Some of these results are doubtful; see the notes after them."], "reacting_bonds": {"site_and_mechanism": "at an OH₂ bonded to one Zr, with that group's own hydrogen, from a start that also touches an OH bonded to one Zr (as the search began, since a pair that it drew together doesn't meet on the path)", "bonds_to_form": ["H140–N147", "Ti145–O134"], "bonds_to_break": ["O134–H140"], "pairs_that_the_search_drew_together": ["Ti145–O131"], "bonds_free_to_break_or_stay": ["Ti145–N147"]}, "outcome": "One saddle was found on the path.", "values": [{"quantity": "barrier", "definition": "The energy of the saddle less that of the adsorbed complex. The path itself starts 0.12 eV above the latter, and no barrier between those two was calculated. In RPBE, another of the path's saddles or minima gives a larger value, which is the one given.", "eV": {"r²SCAN+rVV10": 0.19, "HSE06-D3(BJ)": 0.23, "rev-vdW-DF2": 0.15, "RPBE": 0.16, "ωB97M-V": 0.24}, "agreement": "The slab's 4 methods with dispersion span 0.09 eV, or 47% of r²SCAN+rVV10's value.", "zero_point_term_to_add_eV": {"r²SCAN+rVV10": -0.1}}, {"quantity": "saddle's energy from the gas", "definition": "The energy of the saddle less that of the reactants apart. It's negative where the saddle lies below the gas's level.", "eV": {"r²SCAN+rVV10": -0.82, "HSE06-D3(BJ)": -0.92, "rev-vdW-DF2": -0.67, "RPBE": 0.58, "ωB97M-V": -0.76}, "agreement": "The slab's 4 methods with dispersion agree on the sign, and span 0.25 eV, or 30% of r²SCAN+rVV10's value. RPBE, without dispersion, has the opposite sign to r²SCAN+rVV10."}, {"quantity": "reverse barrier", "definition": "The energy of the saddle less that of the path's end.", "eV": {"r²SCAN+rVV10": 0.58, "HSE06-D3(BJ)": 0.52, "rev-vdW-DF2": 0.4, "RPBE": -0.27, "ωB97M-V": 0.7}, "agreement": "The slab's 4 methods with dispersion span 0.30 eV, or 52% of r²SCAN+rVV10's value. RPBE, without dispersion, has the opposite sign to r²SCAN+rVV10.", "zero_point_term_to_add_eV": {"r²SCAN+rVV10": -0.19}}, {"quantity": "largest rise", "definition": "Each method's own largest rise from one state to a later one, between the reactants and the products, among the states that it calculated. In r²SCAN+rVV10 it's from the adsorbed complex to the saddle.", "eV": {"r²SCAN+rVV10": 0.19, "HSE06-D3(BJ)": 0.23, "rev-vdW-DF2": 0.15, "RPBE": 0.85, "ωB97M-V": 0.24}, "agreement": "The slab's 4 methods with dispersion span 0.09 eV, or 47% of r²SCAN+rVV10's value.", "zero_point_term_to_add_eV": {"r²SCAN+rVV10": -0.1}}, {"quantity": "adsorption energy", "definition": "The energy of the adsorbed complex less that of the reactants apart. It's negative where the gas binds, before it reacts. Only places near the reacting sites were searched.", "eV": {"r²SCAN+rVV10": -1.02, "HSE06-D3(BJ)": -1.15, "rev-vdW-DF2": -0.82, "RPBE": 0.66, "ωB97M-V": -1.0}, "agreement": "The slab's 4 methods with dispersion agree on the sign, and span 0.33 eV, or 32% of r²SCAN+rVV10's value. RPBE, without dispersion, has the opposite sign to r²SCAN+rVV10."}, {"quantity": "reaction energy", "definition": "The energy of the products apart less that of the reactants apart. It's negative where the step releases energy. The surface after was relaxed from this path's end, and may not be in its lowest form.", "eV": {"r²SCAN+rVV10": -1.27, "HSE06-D3(BJ)": -1.45, "rev-vdW-DF2": -1.07, "RPBE": -0.05, "ωB97M-V": -1.34}, "agreement": "The slab's 4 methods with dispersion agree on the sign, and span 0.38 eV, or 30% of r²SCAN+rVV10's value. RPBE, without dispersion, has the same sign as r²SCAN+rVV10."}, {"quantity": "reaction energy to the lowest product found", "definition": "The same equation's energy, to the lowest product of a separate search over sites and conformers, which a learned potential proposed and DFT relaxed. No path to that product was calculated. This case's series take this value. Its route or site, before it relaxed: at an OH₂ bonded to one Zr, with that group's own hydrogen, from a start that also touches an O atom bonded to three Zr. In it O106 is bonded to Zr101, Zr112 and Zr104; O133 is bonded to H137, Ti145 and Zr112; Ti145 is bonded to N165, N174, O133, O118, N147 and O125. It's the lower of the two in r²SCAN+rVV10, but in RPBE the product of the plain reaction energy lies lower.", "eV": {"r²SCAN+rVV10": -2.22, "HSE06-D3(BJ)": -2.38, "rev-vdW-DF2": -1.76, "RPBE": 0.36, "ωB97M-V": -2.36}, "agreement": "The slab's 4 methods with dispersion agree on the sign, and span 0.62 eV, or 28% of r²SCAN+rVV10's value. RPBE, without dispersion, has the opposite sign to r²SCAN+rVV10."}, {"quantity": "reaction energy before anything leaves", "definition": "The energy of the path's end less that of the reactants apart.", "eV": {"r²SCAN+rVV10": -1.41, "HSE06-D3(BJ)": -1.44, "rev-vdW-DF2": -1.07, "RPBE": 0.85, "ωB97M-V": -1.46}, "agreement": "The slab's 4 methods with dispersion agree on the sign, and span 0.39 eV, or 28% of r²SCAN+rVV10's value. RPBE, without dispersion, has the opposite sign to r²SCAN+rVV10."}, {"quantity": "desorption energy of what leaves", "definition": "The energy of the products apart less that of the path's end. It includes the surface's relaxation afterwards, and no barrier to it was searched for.", "eV": {"r²SCAN+rVV10": 0.14, "HSE06-D3(BJ)": -0.01, "rev-vdW-DF2": 0.0, "RPBE": -0.9, "ωB97M-V": 0.12}, "agreement": "The slab's 4 methods with dispersion lie on both sides of zero, and span 0.15 eV, or 107% of r²SCAN+rVV10's value. RPBE, without dispersion, has the opposite sign to r²SCAN+rVV10.", "zero_point_term_to_add_eV": {"r²SCAN+rVV10": -0.11}}], "rate_constants": {"about": "log₁₀ of rates in s⁻¹ over one saddle at one site, by harmonic transition-state theory. Each takes its method's energies, and r²SCAN+rVV10's quantum vibrations of the atoms that the zero-point terms cover, with those under 50 cm⁻¹ raised to that. The spread is that of the methods with dispersion. It isn't the whole error, since tunnelling, other paths, anharmonic motion and the other atoms' entropy are left out. None is given where a barrier is too low for the theory, or from a molecule that the method binds by under 3kT. They haven't been checked against measurements, and aren't rates of growth or etching.", "tables": [{"of": "From the adsorbed complex over the saddle. The molecule can desorb instead, so this doesn't rank gases by how readily they react. In RPBE another saddle or minimum gives a larger rise, so there the step is probably slower.", "rates": [{"celsius": 100, "log10_per_second": {"r²SCAN+rVV10": 11.2, "HSE06-D3(BJ)": 10.7, "rev-vdW-DF2": 11.7, "RPBE": null, "ωB97M-V": 10.5}, "spread_in_decades": 1.2}, {"celsius": 200, "log10_per_second": {"r²SCAN+rVV10": 11.5, "HSE06-D3(BJ)": 11.0, "rev-vdW-DF2": 11.9, "RPBE": null, "ωB97M-V": 11.0}, "spread_in_decades": 0.9}, {"celsius": 300, "log10_per_second": {"r²SCAN+rVV10": 11.6, "HSE06-D3(BJ)": 11.3, "rev-vdW-DF2": 12.0, "RPBE": null, "ωB97M-V": 11.2}, "spread_in_decades": 0.8}, {"celsius": 400, "log10_per_second": {"r²SCAN+rVV10": 11.8, "HSE06-D3(BJ)": 11.5, "rev-vdW-DF2": 12.1, "RPBE": null, "ωB97M-V": 11.4}, "spread_in_decades": 0.7}]}]}, "states": {"about": "All of these are r²SCAN+rVV10's, unless a key names another method. An atom's number is its place in the cell, and a bonded neighbour is any atom within about 1.3 times the sum of the covalent radii, which at a saddle can be a mere contact. Energies count from the surface before the step, with any arriving gas far away. An imaginary wavenumber is from DFT's curvature along a direction that the optimiser's model gave, so its size is a lower limit. Stiff vibrations are the harmonic ones above 1300 cm⁻¹, of the atoms around the reacting bonds alone. A slab's gap and edges are those of the whole thin slab at its k-points, surface states and underside included, so they aren't the material's own. Where a molecule has no bound empty level, its LUMO is a state of its box. The dipole is the whole cell's, and is positive where its positive end is on top.", "in_order": [{"state": "the surface before the step", "is": "a minimum", "lengths_Å": {"O134–H140": 0.97}, "stiff_vibrations_per_cm": [1667, 2941, 3748, 3825], "bonded_neighbours_Å": {"O131": "H142 0.96, Zr105 2.11", "O134": "H140 0.97, H138 1.01, Zr113 2.32", "H140": "O134 0.97"}, "bader_charges_e": {"O131": -1.26, "O134": -1.24, "H140": 0.6}, "gap_eV": {"r²SCAN+rVV10": 4.49, "HSE06-D3(BJ)": 5.59}, "band_edges_from_the_vacuum_eV": {"r²SCAN+rVV10": {"highest_filled": -6.65, "lowest_empty": -2.16}, "HSE06-D3(BJ)": {"highest_filled": -7.36, "lowest_empty": -1.77}}, "dipole_e_Å": 0.0}, {"state": "the arriving gas", "is": "a molecule of TiC₈H₂₄N₄", "lengths_Å": {"Ti145–N147": 1.91}, "bonded_neighbours_Å": {"Ti145": "N156 1.91, N165 1.91, N174 1.91, N147 1.91", "N147": "C148 1.44, C146 1.45, Ti145 1.91"}, "bader_charges_e": {"Ti145": 2.07, "N147": -1.22}, "homo_lumo_gap_eV": {"r²SCAN+rVV10": 3.46, "HSE06-D3(BJ)": 4.55}}, {"state": "the adsorbed complex", "is": "a minimum off the path, the lowest that was found with the gas whole, which may lie at another site", "energy_eV": -1.02, "lengths_Å": {"Ti145–N147": 1.89, "N165–H139": 1.78, "N156–H144": 2.17}, "bonded_neighbours_Å": {"H139": "O133 1.00", "H144": "O130 0.97", "Ti145": "N147 1.89, N156 1.91, N174 1.93, N165 1.95", "N147": "C148 1.45, C146 1.45, Ti145 1.89", "N156": "C155 1.45, C157 1.45, Ti145 1.91", "N165": "C164 1.45, C166 1.46, Ti145 1.95"}, "bader_charges_e": {"H139": 0.61, "H144": 0.58, "Ti145": 2.06, "N147": -1.21, "N156": -1.22, "N165": -1.22, "sum over the atoms from the gas": 0.08}, "gap_eV": {"r²SCAN+rVV10": 3.07, "HSE06-D3(BJ)": 4.07}, "dipole_e_Å": 0.37}, {"state": "the path's start", "is": "a minimum", "energy_eV": -0.9, "lengths_Å": {"H140–N147": 1.67, "Ti145–O134": 3.46, "O134–H140": 1.01, "Ti145–O131": 4.92, "Ti145–N147": 1.99}, "bonded_neighbours_Å": {"O131": "H142 0.96, Zr105 2.11", "O134": "H138 0.99, H140 1.01, Zr113 2.25", "H140": "O134 1.01", "Ti145": "N174 1.89, N156 1.90, N165 1.90, N147 1.99", "N147": "C146 1.45, C148 1.46, Ti145 1.99"}, "bader_charges_e": {"O131": -1.26, "O134": -1.3, "H140": 0.61, "Ti145": 2.06, "N147": -1.23, "sum over the atoms from the gas": 0.09}, "gap_eV": {"r²SCAN+rVV10": 3.29, "HSE06-D3(BJ)": 4.29}, "dipole_e_Å": 0.47}, {"state": "the saddle", "is": "a saddle", "energy_eV": -0.82, "lengths_Å": {"H140–N147": 1.27, "Ti145–O134": 3.39, "O134–H140": 1.22, "Ti145–O131": 4.82, "Ti145–N147": 2.06}, "angles_deg": {"O134–H140–N147": 172, "Ti145–N147–H140": 98, "H140–O134–Ti145": 39, "N147–Ti145–O134": 47}, "imaginary_wavenumber_per_cm": 543, "bonded_neighbours_Å": {"O131": "H142 0.96, Zr105 2.11", "O134": "H138 0.98, H140 1.22, Zr113 2.16", "H140": "O134 1.22, N147 1.27", "Ti145": "N174 1.88, N156 1.88, N165 1.89, N147 2.06", "N147": "H140 1.27, C146 1.46, C148 1.47, Ti145 2.06"}, "bader_charges_e": {"O131": -1.26, "O134": -1.28, "H140": 0.56, "Ti145": 2.05, "N147": -1.22}, "gap_eV": {"r²SCAN+rVV10": 3.54, "HSE06-D3(BJ)": 4.64}, "dipole_e_Å": 0.84}, {"state": "the path's end", "is": "a minimum", "energy_eV": -1.41, "lengths_Å": {"H140–N147": 1.03, "Ti145–O134": 2.08, "O134–H140": 2.45, "Ti145–O131": 4.09, "Ti145–N147": 2.25}, "bonded_neighbours_Å": {"O131": "H142 0.96, Zr105 2.11", "O134": "H138 0.98, Ti145 2.08, Zr113 2.22", "H140": "N147 1.03", "Ti145": "N156 1.91, N174 1.94, N165 1.97, N147 2.25, O134 2.08", "N147": "H140 1.03, C146 1.47, C148 1.48, Ti145 2.25"}, "bader_charges_e": {"O131": -1.25, "O134": -1.28, "H140": 0.45, "Ti145": 2.12, "N147": -1.12}, "gap_eV": {"r²SCAN+rVV10": 2.61, "HSE06-D3(BJ)": 3.74}, "dipole_e_Å": 0.36}, {"state": "the surface after the step", "is": "a minimum", "lengths_Å": {"Ti145–O134": 1.92, "Ti145–O131": 4.02}, "stiff_vibrations_per_cm": [3187, 3812], "bonded_neighbours_Å": {"O131": "H142 0.96, Zr105 2.12", "O134": "H138 0.99, Ti145 1.92, Zr113 2.24", "Ti145": "N165 1.88, N156 1.88, N174 1.93, O134 1.92"}, "bader_charges_e": {"O131": -1.26, "O134": -1.3, "Ti145": 2.11}, "gap_eV": {"r²SCAN+rVV10": 3.49, "HSE06-D3(BJ)": 4.59}, "band_edges_from_the_vacuum_eV": {"r²SCAN+rVV10": {"highest_filled": -5.19, "lowest_empty": -1.7}, "HSE06-D3(BJ)": {"highest_filled": -5.82, "lowest_empty": -1.22}}, "dipole_e_Å": 0.46}, {"state": "the leaving gas", "is": "a molecule of C₂H₇N", "lengths_Å": {"H140–N147": 1.01}, "bonded_neighbours_Å": {"H140": "N147 1.01", "N147": "H140 1.01, C146 1.45, C148 1.45"}, "bader_charges_e": {"H140": 0.34, "N147": -1.03}, "homo_lumo_gap_eV": {"r²SCAN+rVV10": 5.15, "HSE06-D3(BJ)": 5.6}}]}, "structures": {"about": "Positions in Å of the reacting groups and the atoms that hold them, with the vacuum along +z. The slab is periodic in its plane, so two bonded atoms may be printed a cell apart. The minima and saddles are r²SCAN+rVV10's.", "the path's start": "Zr105 -3.64 9.43 14.86; Zr113 -6.78 10.72 15.07; O131 -3.94 9.00 16.91; O134 -6.19 10.44 17.22; H138 -5.34 9.92 17.28; H140 -6.21 11.05 18.03; H142 -3.12 8.99 17.40; Ti145 -6.80 10.47 20.63; C146 -6.78 13.16 19.26; N147 -6.07 11.91 19.46; C148 -4.63 12.10 19.35; H149 -6.44 13.95 19.95; H150 -6.61 13.54 18.24; H151 -7.85 13.02 19.41; H152 -4.36 12.53 18.38; H153 -4.11 11.15 19.45; H154 -4.25 12.78 20.13; C155 -6.73 7.70 19.42; N156 -6.10 8.78 20.15; C157 -4.69 8.53 20.38; H158 -6.65 6.75 19.97; H159 -7.79 7.91 19.26; H160 -6.25 7.55 18.44; H161 -4.24 9.37 20.93; H162 -4.14 8.40 19.44; H163 -4.54 7.63 20.99; C164 -6.60 12.21 22.89; N165 -6.36 10.86 22.44; C166 -5.74 10.04 23.45; H167 -7.09 12.80 22.11; H168 -5.67 12.73 23.16; H169 -7.25 12.23 23.78; H170 -5.59 9.02 23.08; H171 -4.76 10.44 23.76; H172 -6.36 9.97 24.35; C173 -9.71 10.85 21.42; N174 -8.68 10.54 20.46; C175 -9.21 10.28 19.13; H176 -9.27 11.03 22.40; H177 -10.29 11.73 21.12; H178 -10.42 10.02 21.52; H179 -8.41 10.09 18.41; H180 -9.88 9.41 19.13; H181 -9.79 11.14 18.77", "the saddle": "Zr105 -3.65 9.43 14.86; Zr113 -6.78 10.72 15.12; O131 -3.93 8.93 16.90; O134 -6.24 10.51 17.20; H138 -5.45 9.92 17.25; H140 -6.13 11.23 18.17; H142 -3.07 8.89 17.33; Ti145 -6.67 10.46 20.56; C146 -6.58 13.16 19.18; N147 -5.91 11.86 19.26; C148 -4.45 12.02 19.22; H149 -6.25 13.83 19.98; H150 -6.35 13.65 18.23; H151 -7.66 13.04 19.27; H152 -4.16 12.62 18.35; H153 -3.98 11.05 19.13; H154 -4.08 12.52 20.13; C155 -6.63 7.65 19.42; N156 -5.99 8.76 20.10; C157 -4.58 8.54 20.33; H158 -6.55 6.74 20.02; H159 -7.68 7.86 19.24; H160 -6.14 7.46 18.46; H161 -4.12 9.41 20.81; H162 -4.05 8.35 19.39; H163 -4.42 7.67 20.99; C164 -6.56 12.26 22.73; N165 -6.17 10.92 22.33; C166 -5.43 10.22 23.35; H167 -7.14 12.75 21.95; H168 -5.68 12.89 22.94; H169 -7.18 12.24 23.64; H170 -5.18 9.21 23.02; H171 -4.50 10.74 23.60; H172 -6.02 10.13 24.28; C173 -9.57 10.88 21.35; N174 -8.54 10.53 20.40; C175 -9.07 10.22 19.08; H176 -9.13 11.11 22.32; H177 -10.14 11.76 21.01; H178 -10.28 10.06 21.48; H179 -8.27 10.01 18.36; H180 -9.73 9.34 19.12; H181 -9.66 11.06 18.69", "the path's end": "Zr105 -3.65 9.42 14.87; Zr113 -6.78 10.73 15.16; O131 -3.92 8.80 16.87; O134 -6.25 10.58 17.30; H138 -5.56 9.89 17.27; H140 -4.92 12.61 17.67; H142 -3.07 8.69 17.31; Ti145 -6.30 11.04 19.34; C146 -4.30 13.77 19.19; N147 -4.68 12.45 18.66; C148 -3.48 11.59 18.66; H149 -4.03 13.67 20.24; H150 -3.44 14.16 18.64; H151 -5.13 14.47 19.09; H152 -2.68 12.05 18.07; H153 -3.71 10.61 18.23; H154 -3.13 11.47 19.69; C155 -6.52 8.07 19.13; N156 -5.86 9.22 19.70; C157 -4.64 8.84 20.38; H158 -6.93 7.42 19.92; H159 -7.34 8.37 18.48; H160 -5.82 7.47 18.54; H161 -4.17 9.70 20.85; H162 -3.93 8.38 19.68; H163 -4.85 8.10 21.17; C164 -6.10 13.05 21.66; N165 -6.09 11.68 21.18; C166 -6.22 10.80 22.34; H167 -6.18 13.76 20.84; H168 -5.20 13.29 22.24; H169 -6.95 13.22 22.33; H170 -6.31 9.76 22.04; H171 -5.35 10.89 23.01; H172 -7.10 11.07 22.93; C173 -8.90 12.24 20.20; N174 -8.20 11.41 19.23; C175 -9.08 10.33 18.80; H176 -8.32 13.13 20.44; H177 -9.86 12.57 19.79; H178 -9.10 11.70 21.14; H179 -8.69 9.85 17.89; H180 -9.20 9.56 19.58; H181 -10.08 10.72 18.58"}, "notes_on_the_results": {"doubts": ["Another proposed path, which might be lower, came to nothing in DFT. The path has a hump, at which no saddle was found.", "One of the potential's lowest adsorbed complexes reacted as DFT relaxed it, by this step or another, so there may be a way with no barrier, or a deeper well before the saddle."]}, "run_times": ["search for the step's paths with the learned potential PET-MAD and D3(BJ) (181 atoms): 11,764 s on 16 vCPUs (AMD EPYC).", "first guesses at the step's saddles with the learned potential PET-MAD and D3(BJ) (181 atoms): 1,100 s on 16 vCPUs (AMD EPYC).", "searches for saddles and their ends with a learned potential, and not DFT, 3 runs (181 atoms): 40 to 243 s each on one shared H100.", "turning groups about their bonds, with no energies: 7 s on 4 vCPUs (AMD EPYC).", "relaxations with a learned potential, and not DFT, 2 runs (171 to 181 atoms): 46 to 48 s each on one shared H100.", "checks of the proposed structures with the learned potential PET-MAD and D3(BJ), 2 runs (181 atoms): 70 to 2,985 s each on 8 vCPUs (AMD EPYC, Intel Xeon).", "r²SCAN+rVV10 relaxation in our DFT code, with the learned potential PET-MAD choosing the steps, 10 runs (144 to 181 atoms): 65 to 627 s each on 16 vCPUs (AMD EPYC, Intel Xeon).", "r²SCAN+rVV10 single point in our DFT code, with a search for lower electronic states, 13 runs (144 to 181 atoms): 116 to 645 s each on 16 vCPUs (AMD EPYC, AMD EPYC 9755, Intel Xeon, Intel Xeon 6975P-C).", "r²SCAN+rVV10 relaxation of a molecule in our DFT code, with the learned potential PET-MAD choosing the steps (37 atoms): 52 s on 16 vCPUs (AMD EPYC).", "r²SCAN+rVV10 single point of a molecule in our DFT code, with a search for lower electronic states (37 atoms): 44 s on 16 vCPUs (AMD EPYC).", "r²SCAN+rVV10 search for saddles and their ends in our DFT code, with the learned potential PET-MAD choosing the steps (181 atoms): 16,937 s on 16 vCPUs (Intel Xeon).", "search for the lowest product with the learned potential PET-MAD and D3(BJ) (181 atoms): 991 s on 16 vCPUs (AMD EPYC).", "relaxations with the learned potential PET-MAD and D3(BJ) (171 atoms): 429 s on 16 vCPUs (AMD EPYC).", "r²SCAN+rVV10 relaxation of a molecule in our DFT code, with the learned potential PET-MAD choosing the steps, 2 runs (10 atoms): 17 to 27 s each on 8 vCPUs (AMD EPYC).", "r²SCAN+rVV10 single point of a molecule in our DFT code, with a search for lower electronic states, 2 runs (10 atoms): 19 to 26 s each on 8 vCPUs (AMD EPYC, AMD EPYC 9755).", "rev-vdW-DF2 single point in our DFT code, with a search for lower electronic states, 2 runs (144 to 171 atoms): 53 to 120 s each on 16 vCPUs (AMD EPYC, Intel Xeon).", "RPBE single point in our DFT code, with a search for lower electronic states, 2 runs (144 to 171 atoms): 58 to 139 s each on 16 vCPUs (AMD EPYC, Intel Xeon).", "HSE06-D3(BJ) single point in our DFT code, with a search for lower electronic states, 2 runs (144 to 171 atoms): 19 to 22 s each on one H100.", "ωB97M-V single point in our DFT code, with a search for lower electronic states (171 atoms): 3,146 s on 16 vCPUs (Intel Xeon 6975P-C).", "rev-vdW-DF2 single point of a molecule in our DFT code, with a search for lower electronic states (37 atoms): 24 s on 16 vCPUs (AMD EPYC).", "RPBE single point of a molecule in our DFT code, with a search for lower electronic states (37 atoms): 13 s on 16 vCPUs (AMD EPYC).", "HSE06-D3(BJ) single point of a molecule in our DFT code, with a search for lower electronic states (37 atoms): 13 s on one H200.", "ωB97M-V single point of a molecule in our DFT code, with a search for lower electronic states (37 atoms): 21 s on one H200.", "rev-vdW-DF2 single point of a molecule in our DFT code, with a search for lower electronic states (10 atoms): 24 s on 8 vCPUs (AMD EPYC 9755).", "RPBE single point of a molecule in our DFT code, with a search for lower electronic states (10 atoms): 10 s on 8 vCPUs (AMD EPYC 9755).", "HSE06-D3(BJ) single point of a molecule in our DFT code, with a search for lower electronic states (10 atoms): 20 s on 8 vCPUs (AMD EPYC 9755).", "ωB97M-V single point of a molecule in our DFT code, with a search for lower electronic states (10 atoms): 71 s on 8 vCPUs (AMD EPYC 9755).", "ωB97M-V single point in our DFT code, with a search for lower electronic states (144 atoms): 51 s on one H100.", "rev-vdW-DF2 single points on 5 structures in our DFT code, with a search for lower electronic states (181 atoms): 542 s on 16 vCPUs (AMD EPYC).", "RPBE single points on 5 structures in our DFT code, with a search for lower electronic states (181 atoms): 487 s on 16 vCPUs (AMD EPYC).", "HSE06-D3(BJ) single points on 5 structures in our DFT code, with a search for lower electronic states (181 atoms): 117 s on one H100.", "ωB97M-V single points on 5 structures in our DFT code, with a search for lower electronic states (181 atoms): 328 s on one H100.", "r²SCAN+rVV10 force constants by finite differences in our DFT code, 7 runs (37 to 181 atoms): 469 to 1,724 s each on 16 vCPUs (AMD EPYC, Intel Xeon).", "r²SCAN+rVV10 force constants by finite differences in our DFT code (10 atoms): 288 s on 8 vCPUs (AMD EPYC 9755)."]}